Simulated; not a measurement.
{"formula": "Ag2NiCr2S6", "space_group": "C2/m", "property": "Bader charges", "method": {"name": "r²SCAN, with Bader's analysis of the density", "program": "our DFT code", "known_error": "In our tests on over 100 crystals, our DFT code's and VASP's mean charges of an element differed by 0.01 e in the median, and by about 0.3 e at most, in perchlorates, where our DFT code's match a calculation with all the electrons."}, "notes": ["A Bader charge is not an oxidation state: in a salt it's usually smaller, and in an alloy it also counts how the atoms share the space.", "Our own script averages the atoms' charges, and gives any maximum of the density on a bond between two like atoms of a non-metal or metalloid to those atoms.", "The remaining notes are on the crystal's structure and ground state.", "r²SCAN can choose the wrong magnetic order, or give one to a crystal that really has none."], "caution": "The crystal's structure or ground state is in some doubt; see the notes after the results.", "structure": {"cell": {"a": 5.995, "b": 10.191, "c": 7.076, "beta": 95.77}, "sites": [["Ag", "4g", 0, 0.1499, 0], ["Ni", "2c", 0, 0, 0.5], ["Cr", "4h", 0, 0.3432, 0.5], ["S", "4i", 0.3356, 0, 0.6894], ["S", "8j", 0.1386, 0.1619, 0.3258]], "relaxed_in": "r²SCAN", "starting_structure": "a calculated one from the Alexandria database"}, "values": {"mean_charges_e": {"Ag": 0.41, "Ni": 0.78, "Cr": 1.4, "S": -0.74}, "mean_basin_volumes_Å3": {"Ag": 25.2, "Ni": 9.0, "Cr": 9.4, "S": 22.8}}, "ground_state": {"method": "r²SCAN", "program": "our DFT code", "energy_above_hull_meV_per_atom": 65, "magnetic_order": "antiferromagnetic"}, "notes_on_the_results": {"notes": ["The remaining notes are on the crystal's structure and ground state.", "Without a U, the gap in r²SCAN of a compound with moments on an open d shell can be several times too narrow."]}, "run_times": {"this_property": ["Our DFT code, r²SCAN single point with Bader charges (22 atoms, 96 k-points, spin-polarised): 41 s on 16 vCPUs (AMD EPYC)."]}}